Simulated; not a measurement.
{"series": "Rh(C2H5)Cl2*, on the clean faces of conductors", "what_changes": "the face", "about": "These values are gathered from the members' own records, and the series may have further members that aren't given here. A pair of members is compared in the methods that have both. The methods disagree on it if two put it in opposite orders, each by more than any stated margin, and it's otherwise too close to tell if one is within that margin. Signs are counted likewise. A percentage is null where the mean size is within the margin. Agreement between methods doesn't show that they're right.", "quantities": [{"quantity": "the energy of Rh(solid) + 2 CH4(g) + 2 HCl(g) → Rh(C2H5)Cl2* + 2.5 H2(g), in eV", "methods_and_checks": ["Plane-wave PAW DFT. rev-vdW-DF2 made the structures and vibrations, from starts that learned potentials proposed, and r²SCAN+rVV10, optB88-vdW and RPBE are single points on those structures. optB88-vdW is close kin to rev-vdW-DF2, so their agreement shows little, and RPBE has no dispersion, so it binds large fragments too weakly. A star marks what is adsorbed. Each fragment is alone in its cell on a clean face, where a film that grows is crowded and rough. Energies are electronic, with no zero-point energy unless they say so. Against 9 binding energies of H, O and small molecules on Ru, Rh and Ir, derived from measurements, the mean absolute error was 0.33 eV (29% of the mean size) in rev-vdW-DF2, 0.49 (43%) in r²SCAN+rVV10, 0.33 (29%) in optB88-vdW and 0.29 (25%) in RPBE. In rev-vdW-DF2, all of them were too strong. RPBE's error is mostly that of NH₃ and two alkanes, which it binds too weakly or not at all. In rev-vdW-DF2, 7 differences between them of over 0.2 eV (0.61 on average) were 25% off, and 100% had the right sign. So rev-vdW-DF2 missed our pass mark (0.2 eV and 25%, with differences under 50% off and 85% right in sign). Trends between faces are barely tested. No measured case had a halogen, a precursor or a large ligand, or was on Mo or a compound. In all 26 whole reactions that were checked against tabulated enthalpies (of metal halides, carbonyls and RuO₄), all four methods put the way from the gaseous precursor to the film too far uphill, by a mean 1.6 to 1.9 eV a molecule (47% to 57% of the mean size). Their spread doesn't show this error, and how it's shared among the steps is unknown."], "members": [{"member": "Rh(111)", "rev-vdW-DF2": -0.27, "r²SCAN+rVV10": -0.6, "optB88-vdW": -0.4, "RPBE": 1.39}, {"member": "RhAl(110)", "rev-vdW-DF2": -0.3, "r²SCAN+rVV10": -0.41, "optB88-vdW": -0.45, "RPBE": 1.0}], "agreement": {"margin": 0.05, "all methods but RPBE": {"on_each_member's_sign": {"agree": 2, "disagree": 0}, "on_each_pair's_order": {"agree": 0, "disagree": 0, "too_close_to_tell": 1}}, "all methods": {"on_each_member's_sign": {"agree": 0, "disagree": 2}, "on_each_pair's_order": {"agree": 0, "disagree": 1}}, "r²SCAN+rVV10 against rev-vdW-DF2": {"on_each_member's_sign": {"agree": 2, "disagree": 0}, "on_each_pair's_order": {"agree": 0, "disagree": 0, "too_close_to_tell": 1}, "mean_difference": -0.22, "mean_absolute_difference_as_percent_of_the_mean_size": 77.2, "mean_absolute_difference_in_changes_between_members_as_percent_of_their_mean_size": null}, "optB88-vdW against rev-vdW-DF2": {"on_each_member's_sign": {"agree": 2, "disagree": 0}, "on_each_pair's_order": {"agree": 0, "disagree": 0, "too_close_to_tell": 1}, "mean_difference": -0.14, "mean_absolute_difference_as_percent_of_the_mean_size": 49.1, "mean_absolute_difference_in_changes_between_members_as_percent_of_their_mean_size": null}, "RPBE against rev-vdW-DF2": {"on_each_member's_sign": {"agree": 0, "disagree": 2}, "on_each_pair's_order": {"agree": 0, "disagree": 0, "too_close_to_tell": 1}, "mean_difference": 1.48, "mean_absolute_difference_as_percent_of_the_mean_size": 519.3, "mean_absolute_difference_in_changes_between_members_as_percent_of_their_mean_size": null}}}]}